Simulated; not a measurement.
{"formula": "ZnHPO4·H2O", "space_group": "P-1", "property": "band gap", "method": {"name": "HSE06, without phonons or spin–orbit coupling, but for the values that name the coupling", "program": "dft"}, "notes": ["HSE06's band edges were sought on its k-mesh, at points where the ground state's bands lie at or near their edges, and where its own levels pointed to a narrower gap. So a place that symmetry doesn't fix is usually taken from those bands, and is only rough.", "Coordinates of k are in the reciprocal axes of the conventional cell."], "values": {"band_gap_eV": 6.35, "gap_type": "indirect", "valence_top_at": "near k = (0.4, 0.25, 0.26)", "conduction_bottom_at": "Γ", "least_direct_gap_eV": 6.5, "least_direct_gap_at": "Γ", "band_gap_with_spin_orbit_eV": 6.34}, "structure": {"cell": {"a": 6.389, "b": 7.648, "c": 12.286, "alpha": 72.59, "beta": 80.38, "gamma": 81.11}, "sites": [["Zn", "2i", 0.0043, 0.0542, 0.3016], ["Zn", "2i", 0.1413, 0.675, 0.9471], ["Zn", "2i", 0.3476, 0.8828, 0.0905], ["H", "2i", -0.0008, 0.79, 0.5286], ["H", "2i", 0.1802, 0.2867, 0.369], ["H", "2i", 0.1783, 0.5235, 0.7758], ["H", "2i", 0.2752, 1.0151, 0.5128], ["H", "2i", 0.3019, 0.2954, 0.6953], ["H", "2i", 0.3436, 0.6678, 0.7527], ["H", "2i", 0.3611, 0.4076, 0.4971], ["H", "2i", 0.3779, 0.0602, 0.6045], ["H", "2i", 0.3511, 0.4996, 0.2106], ["P", "2i", 0.1501, 0.1362, 0.8652], ["P", "2i", 0.3141, 0.6798, 0.3656], ["P", "2i", 0.3444, 0.287, 0.1132], ["O", "2i", 0.0624, 0.8115, 0.0675], ["O", "2i", 0.0968, 0.1832, 0.4043], ["O", "2i", 0.1408, 0.9708, 0.822], ["O", "2i", 0.1216, 0.8083, 0.3966], ["O", "2i", 0.1616, 0.4058, 0.0496], ["O", "2i", 0.1809, 0.3118, 0.7589], ["O", "2i", 0.1947, 0.6468, 0.7816], ["O", "2i", 0.2715, 0.4758, 0.4345], ["O", "2i", 0.3019, 0.9668, 0.5928], ["O", "2i", 0.2814, 0.0925, 0.1758], ["O", "2i", 0.3321, 0.0994, 0.9379], ["O", "2i", 0.3416, 0.6841, 0.2387], ["O", "2i", 0.3719, 0.3632, 0.2165], ["O", "2i", 0.4446, 0.7102, 0.966], ["O", "2i", 0.4796, 0.2797, 0.6019]], "relaxed_in": "r²SCAN+rVV10", "starting_structure": "a calculated one from the Materials Project"}, "ground_state": {"method": "r²SCAN+rVV10", "program": "dft", "energy_above_hull_meV_per_atom": 0, "band_gap_eV": 4.92, "magnetic_order": "none"}, "notes_on_the_results": {"notes": ["The gap with spin–orbit coupling is HSE06's, less the 0.01 eV that the coupling takes from the gap in r²SCAN on this structure."], "on_the_method": {"known_error": "In our tests on 19 crystals other than halides to which it gave over 6 eV, HSE06 missed the measured gap, mostly an edge of absorption, by 0.65 eV on average, and was usually too narrow."}}, "run_times": {"this_property": ["HSE06 single point with band energies (60 atoms, 12 k-points, bands at 7 k-points): 41 s on 16 vCPUs (AMD EPYC).", "r²SCAN single point, 2 runs (60 atoms): 10 s (18 k-points) and 29 s (84 k-points) on 16 vCPUs (AMD EPYC).", "r²SCAN single point with band energies, 2 runs (60 atoms, 18 k-points): 21 s (bands at 30 k-points) and 46 s (bands at 104 k-points) on 16 vCPUs (AMD EPYC).", "r²SCAN+SOC single point with band energies (60 atoms, 18 k-points, with a search for the band edges over many further k-points): 60 s on 16 vCPUs (AMD EPYC).", "Together these used 55 vCPU-minutes.", "Of these, the runs added for a study of the band edges with spin–orbit coupling (methods run: r²SCAN, r²SCAN+SOC) used 44 vCPU-minutes.", "A calculation may also rest on runs that weren't added for it."]}}